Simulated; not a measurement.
{"series": "Core levels of the products of the adsorption of XeF2 on NHx-ended nitrides", "what_changes": "the nitride", "about": "These values are gathered from the members' own records, and the series may have further members that aren't given here. A pair of members is compared in the methods that have both. The methods disagree on it if two put it in opposite orders, each by more than any stated margin, and it's otherwise too close to tell if one is within that margin. Signs are counted likewise. A percentage is null where the mean size is within the margin. Agreement between methods doesn't show that they're right.", "quantities": [{"quantity": "F 1s binding energy from the clean face's vacuum level, in eV", "methods_and_checks": ["Plane-wave PAW DFT in VASP 6.6.1, as the difference of total energies with and without a core hole, corrected on a surface for the hole's periodic images. Each functional takes the same structure, which r²SCAN+rVV10 in our DFT code relaxed, mostly from a learned potential's proposal. Each element's binding energies are tied to one measured line, so the functionals' agreement on their size shows little, and it's their changes between members that test them. The runs have a frozen core, and on our test molecules r²SCAN's 2p shifts of Al, Si, P and S were on average 6 to 7% larger than all-electron PySCF's, by up to 0.6 eV, and some metals' were off by as large a share or more. A small shift whose initial- and final-state parts nearly cancel can be off by a larger one. A member with unlike atoms of an element gives the sort that its note names. Unless the quantity names an element, that atom can be of another element from one member to the next, as the one that binds comes first. Outside metals each face has its own zero, its vacuum level, so a change of binding energy between faces includes that of their potentials, and spectra wouldn't show it as it stands. Members can differ in their site and coverage, and their own records have the known errors."], "members": [{"member": "AlN(0001), with NH₂ on three in four of the top Al atoms and NH₃ on the rest", "note": "1s of F, bonded to Al of the surface; its own record has a doubt; its sort is unchecked against measurements", "r²SCAN": 688.81, "HSE06": 688.66, "PBEsol": 688.78}, {"member": "β-Si₃N₄(0001) with 6.0 NH₂ and 6.0 NH per nm²", "note": "1s of F, bonded to Si of the surface; its sort is unchecked against measurements", "r²SCAN": 689.67, "HSE06": 689.58, "PBEsol": 689.63}], "agreement": {"margin": 0.1, "all methods": {"on_each_member's_sign": {"agree": 2, "disagree": 0}, "on_each_pair's_order": {"agree": 1, "disagree": 0}}, "HSE06 against r²SCAN": {"on_each_member's_sign": {"agree": 2, "disagree": 0}, "on_each_pair's_order": {"agree": 1, "disagree": 0}, "mean_difference": -0.12, "mean_absolute_difference_as_percent_of_the_mean_size": 0.0, "mean_absolute_difference_in_changes_between_members_as_percent_of_their_mean_size": 7.0}, "PBEsol against r²SCAN": {"on_each_member's_sign": {"agree": 2, "disagree": 0}, "on_each_pair's_order": {"agree": 1, "disagree": 0}, "mean_difference": -0.035, "mean_absolute_difference_as_percent_of_the_mean_size": 0.0, "mean_absolute_difference_in_changes_between_members_as_percent_of_their_mean_size": 1.2}}}, {"quantity": "shift from free XeF2's F bonded to Xe, in eV", "methods_and_checks": ["Plane-wave PAW DFT in VASP 6.6.1, as the difference of total energies with and without a core hole, corrected on a surface for the hole's periodic images. Each functional takes the same structure, which r²SCAN+rVV10 in our DFT code relaxed, mostly from a learned potential's proposal. Each element's binding energies are tied to one measured line, so the functionals' agreement on their size shows little, and it's their changes between members that test them. The runs have a frozen core, and on our test molecules r²SCAN's 2p shifts of Al, Si, P and S were on average 6 to 7% larger than all-electron PySCF's, by up to 0.6 eV, and some metals' were off by as large a share or more. A small shift whose initial- and final-state parts nearly cancel can be off by a larger one. A member with unlike atoms of an element gives the sort that its note names. Unless the quantity names an element, that atom can be of another element from one member to the next, as the one that binds comes first. Outside metals each face has its own zero, its vacuum level, so a change of binding energy between faces includes that of their potentials, and spectra wouldn't show it as it stands. Members can differ in their site and coverage, and their own records have the known errors."], "members": [{"member": "AlN(0001), with NH₂ on three in four of the top Al atoms and NH₃ on the rest", "note": "1s of F, bonded to Al of the surface; counted from free XeF2's F bonded to Xe; its own record has a doubt; its sort is unchecked against measurements", "r²SCAN": -2.54, "HSE06": -2.56, "PBEsol": -2.68}, {"member": "β-Si₃N₄(0001) with 6.0 NH₂ and 6.0 NH per nm²", "note": "1s of F, bonded to Si of the surface; counted from free XeF2's F bonded to Xe; its sort is unchecked against measurements", "r²SCAN": -1.67, "HSE06": -1.64, "PBEsol": -1.84}, {"member": "TiN(111), with a full layer of NH in the places of the next N", "note": "1s of F, bonded to Ti of the surface; counted from free XeF2's F bonded to Xe; its sort is unchecked against measurements", "r²SCAN": -4.98, "RPBE": -5.09, "PBEsol": -5.03}], "agreement": {"margin": 0.1, "all methods": {"on_each_member's_sign": {"agree": 3, "disagree": 0}, "on_each_pair's_order": {"agree": 3, "disagree": 0}}, "PBEsol against r²SCAN": {"on_each_member's_sign": {"agree": 3, "disagree": 0}, "on_each_pair's_order": {"agree": 3, "disagree": 0}, "mean_difference": -0.12, "mean_absolute_difference_as_percent_of_the_mean_size": 3.9, "mean_absolute_difference_in_changes_between_members_as_percent_of_their_mean_size": 3.6}, "HSE06 against r²SCAN": {"on_each_member's_sign": {"agree": 2, "disagree": 0}, "on_each_pair's_order": {"agree": 1, "disagree": 0}, "mean_difference": 0.005, "mean_absolute_difference_as_percent_of_the_mean_size": 1.2, "mean_absolute_difference_in_changes_between_members_as_percent_of_their_mean_size": 5.7}}}, {"quantity": "Xe 3d5/2 binding energy from the clean face's vacuum level, in eV", "methods_and_checks": ["Plane-wave PAW DFT in VASP 6.6.1, as the difference of total energies with and without a core hole, corrected on a surface for the hole's periodic images. Each functional takes the same structure, which r²SCAN+rVV10 in our DFT code relaxed, mostly from a learned potential's proposal. Each element's binding energies are tied to one measured line, so the functionals' agreement on their size shows little, and it's their changes between members that test them. The runs have a frozen core, and on our test molecules r²SCAN's 2p shifts of Al, Si, P and S were on average 6 to 7% larger than all-electron PySCF's, by up to 0.6 eV, and some metals' were off by as large a share or more. A small shift whose initial- and final-state parts nearly cancel can be off by a larger one. A member with unlike atoms of an element gives the sort that its note names. Unless the quantity names an element, that atom can be of another element from one member to the next, as the one that binds comes first. Outside metals each face has its own zero, its vacuum level, so a change of binding energy between faces includes that of their potentials, and spectra wouldn't show it as it stands. Members can differ in their site and coverage, and their own records have the known errors."], "members": [{"member": "AlN(0001), with NH₂ on three in four of the top Al atoms and NH₃ on the rest", "note": "3d5/2 of Xe (which has no bond to the surface); its own record has a doubt; its sort is unchecked against measurements", "r²SCAN": 674.65, "HSE06": 674.61, "PBEsol": 674.65}, {"member": "β-Si₃N₄(0001) with 6.0 NH₂ and 6.0 NH per nm²", "note": "3d5/2 of Xe (which has no bond to the surface); its sort is unchecked against measurements", "r²SCAN": 674.28, "HSE06": 674.24, "PBEsol": 674.28}], "agreement": {"margin": 0.1, "all methods": {"on_each_member's_sign": {"agree": 2, "disagree": 0}, "on_each_pair's_order": {"agree": 1, "disagree": 0}}, "HSE06 against r²SCAN": {"on_each_member's_sign": {"agree": 2, "disagree": 0}, "on_each_pair's_order": {"agree": 1, "disagree": 0}, "mean_difference": -0.04, "mean_absolute_difference_as_percent_of_the_mean_size": 0.0, "mean_absolute_difference_in_changes_between_members_as_percent_of_their_mean_size": 0.0}, "PBEsol against r²SCAN": {"on_each_member's_sign": {"agree": 2, "disagree": 0}, "on_each_pair's_order": {"agree": 1, "disagree": 0}, "mean_difference": 0.0, "mean_absolute_difference_as_percent_of_the_mean_size": 0.0, "mean_absolute_difference_in_changes_between_members_as_percent_of_their_mean_size": 0.0}}}, {"quantity": "shift from free XeF2's Xe bonded to 2 F, in eV", "methods_and_checks": ["Plane-wave PAW DFT in VASP 6.6.1, as the difference of total energies with and without a core hole, corrected on a surface for the hole's periodic images. Each functional takes the same structure, which r²SCAN+rVV10 in our DFT code relaxed, mostly from a learned potential's proposal. Each element's binding energies are tied to one measured line, so the functionals' agreement on their size shows little, and it's their changes between members that test them. The runs have a frozen core, and on our test molecules r²SCAN's 2p shifts of Al, Si, P and S were on average 6 to 7% larger than all-electron PySCF's, by up to 0.6 eV, and some metals' were off by as large a share or more. A small shift whose initial- and final-state parts nearly cancel can be off by a larger one. A member with unlike atoms of an element gives the sort that its note names. Unless the quantity names an element, that atom can be of another element from one member to the next, as the one that binds comes first. Outside metals each face has its own zero, its vacuum level, so a change of binding energy between faces includes that of their potentials, and spectra wouldn't show it as it stands. Members can differ in their site and coverage, and their own records have the known errors."], "members": [{"member": "AlN(0001), with NH₂ on three in four of the top Al atoms and NH₃ on the rest", "note": "3d5/2 of Xe (which has no bond to the surface); counted from free XeF2's Xe bonded to 2 F; its own record has a doubt; its sort is unchecked against measurements", "r²SCAN": -4.97, "HSE06": -5.22, "PBEsol": -4.83}, {"member": "β-Si₃N₄(0001) with 6.0 NH₂ and 6.0 NH per nm²", "note": "3d5/2 of Xe (which has no bond to the surface); counted from free XeF2's Xe bonded to 2 F; its sort is unchecked against measurements", "r²SCAN": -5.33, "HSE06": -5.59, "PBEsol": -5.2}, {"member": "TiN(111), with a full layer of NH in the places of the next N", "note": "3d5/2 of Xe (which has no bond to the surface); counted from free XeF2's Xe bonded to 2 F; its own record has a doubt; its sort is unchecked against measurements. With a hole in every cell the work function is under 2 eV, so the species probably draws too many electrons.", "r²SCAN": -5.36, "RPBE": -5.35, "PBEsol": -5.28}], "agreement": {"margin": 0.1, "all methods": {"on_each_member's_sign": {"agree": 3, "disagree": 0}, "on_each_pair's_order": {"agree": 2, "disagree": 0, "too_close_to_tell": 1}}, "PBEsol against r²SCAN": {"on_each_member's_sign": {"agree": 3, "disagree": 0}, "on_each_pair's_order": {"agree": 2, "disagree": 0, "too_close_to_tell": 1}, "mean_difference": 0.117, "mean_absolute_difference_as_percent_of_the_mean_size": 2.2, "mean_absolute_difference_in_changes_between_members_as_percent_of_their_mean_size": 15.4}, "HSE06 against r²SCAN": {"on_each_member's_sign": {"agree": 2, "disagree": 0}, "on_each_pair's_order": {"agree": 1, "disagree": 0}, "mean_difference": -0.255, "mean_absolute_difference_as_percent_of_the_mean_size": 5.0, "mean_absolute_difference_in_changes_between_members_as_percent_of_their_mean_size": 2.8}}}, {"quantity": "shift from the substrate's own line, of a surface atom that the species has changed, in eV", "methods_and_checks": ["Plane-wave PAW DFT in VASP 6.6.1, as the difference of total energies with and without a core hole, corrected on a surface for the hole's periodic images. Each functional takes the same structure, which r²SCAN+rVV10 in our DFT code relaxed, mostly from a learned potential's proposal. Each element's binding energies are tied to one measured line, so the functionals' agreement on their size shows little, and it's their changes between members that test them. The runs have a frozen core, and on our test molecules r²SCAN's 2p shifts of Al, Si, P and S were on average 6 to 7% larger than all-electron PySCF's, by up to 0.6 eV, and some metals' were off by as large a share or more. A small shift whose initial- and final-state parts nearly cancel can be off by a larger one. A member with unlike atoms of an element gives the sort that its note names. Unless the quantity names an element, that atom can be of another element from one member to the next, as the one that binds comes first. Outside metals each face has its own zero, its vacuum level, so a change of binding energy between faces includes that of their potentials, and spectra wouldn't show it as it stands. Members can differ in their site and coverage, and their own records have the known errors."], "members": [{"member": "AlN(0001), with NH₂ on three in four of the top Al atoms and NH₃ on the rest", "note": "2p3/2 of surface Al bonded to 3 N, and to F of the species; its own record has a doubt; its sort is unchecked against measurements. Its polar slab has a field that, by a PBEsol test of one ending, lowers the top's lines against the substrate's own by roughly 0.55 eV, which can be most of a shift.", "r²SCAN": -0.07, "HSE06": -0.06, "PBEsol": -0.08}, {"member": "β-Si₃N₄(0001) with 6.0 NH₂ and 6.0 NH per nm²", "note": "2p3/2 of surface Si bonded to 3 N, and to F of the species; its sort is unchecked against measurements", "r²SCAN": 0.91, "HSE06": 0.95, "PBEsol": 0.84}, {"member": "TiN(111), with a full layer of NH in the places of the next N", "note": "2p3/2 of surface Ti bonded to 3 N, and to 2 F of the species; its sort is unchecked against measurements", "r²SCAN": 1.55, "RPBE": 1.36, "PBEsol": 1.3}], "agreement": {"margin": 0.1, "all methods": {"on_each_member's_sign": {"agree": 2, "disagree": 0, "too_close_to_tell": 1}, "on_each_pair's_order": {"agree": 3, "disagree": 0}}, "PBEsol against r²SCAN": {"on_each_member's_sign": {"agree": 2, "disagree": 0, "too_close_to_tell": 1}, "on_each_pair's_order": {"agree": 3, "disagree": 0}, "mean_difference": -0.11, "mean_absolute_difference_as_percent_of_the_mean_size": 13.0, "mean_absolute_difference_in_changes_between_members_as_percent_of_their_mean_size": 14.8}, "HSE06 against r²SCAN": {"on_each_member's_sign": {"agree": 1, "disagree": 0, "too_close_to_tell": 1}, "on_each_pair's_order": {"agree": 1, "disagree": 0}, "mean_difference": 0.025, "mean_absolute_difference_as_percent_of_the_mean_size": 5.1, "mean_absolute_difference_in_changes_between_members_as_percent_of_their_mean_size": 3.1}}}]}